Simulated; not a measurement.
{"formula": "Sr2Zr2Sb2OF2", "space_group": "I4/mmm", "property": "relaxed structure and formation energy", "method": {"name": "r²SCAN", "program": "dft", "known_error": "On oxides and halides in our tests, it missed measured formation enthalpies by 0.07 eV per atom and volumes by 1% on average. Its competing phases and elements may have used any of our builds. Put on one zero, their energies agreed within 0.13 meV per atom in nine of ten, but about one magnetic run in fifty ended in another state."}, "notes": ["A learned potential took the relaxation's first steps, and DFT finished it. No distortion of lower symmetry was looked for, except any that an order of spins or orbitals brings, so the crystal may be unstable against one.", "The values with spin–orbit coupling rest on a further run, with no atom moved and the spins started along c. All the others leave it out.", "The hull is built from a list of measured and predicted phases of these elements, in the same method. Most of those were relaxed by a learned potential and then loosely by DFT, which in a few left the potential's cell as it was.", "In our tests the cohesive energies of 22 transition metals missed by 0.4 eV per atom on average, and a compound carries its elements' errors in proportion.", "Our list of phases has no other structure of this formula, so none was compared.", "Without a U, r²SCAN can turn an insulating oxide or halide with moments into a metal."], "caution": "Some of these results are doubtful; see the notes after them.", "values": {"formation_energy_eV_per_atom": -2.529, "energy_above_hull_meV_per_atom": 6, "cohesive_energy_eV_per_atom": 5.27, "band_gap_eV": 0.0, "states_at_fermi_level_per_eV_per_atom": 0.11, "unenhanced_sommerfeld_coefficient_mJ_per_K2_per_mol_of_atoms": 0.27, "density_g_per_cm3": 5.61, "volume_Å3_per_atom": 21.57, "magnetic_order": "antiferromagnetic", "kind_of_order_is_decided_in_this_method": true, "net_moment_μB_per_formula_unit": 0.0, "formation_energy_with_spin_orbit_eV_per_atom": -2.529, "band_gap_with_spin_orbit_eV": 0.0, "states_at_fermi_level_with_spin_orbit_per_eV_per_atom": 0.11, "dimensions_of_bonding": 3, "is_polar": false, "nearest_neighbours_Å": {"Zr–O": 2.18, "Sr–F": 2.52, "Zr–Sb": 3.03}, "neighbours": {"Sr": "4 F at 2.52 Å and 4 Sb at 3.54 Å", "Zr": "2 O at 2.18 Å (180° apart), 4 Sb at 3.03 Å and 4 Zr at 3.08 Å", "Sb": "4 Zr at 3.03 Å and 4 Sr at 3.54 Å", "O": "4 Zr at 2.18 Å [OZr₄ square]", "F": "4 Sr at 2.52 Å [FSr₄ tetrahedron, angles 105 to 119°]"}, "shortest_distances_of_other_pairs_Å": {"Sr–Sr": 3.99}, "lowest_mixture_of_other_formulas": [{"formula": "SrF2", "space_group": "Fm-3m", "share_of_atoms": 0.333, "formation_energy_eV_per_atom": -4.24, "structure_is_from": "the Materials Project"}, {"formula": "Sr5Sb4", "space_group": "Cmce", "share_of_atoms": 0.2, "formation_energy_eV_per_atom": -1.251, "structure_is_by_analogy": true}, {"formula": "Zr10Sb7", "space_group": "P-31m", "share_of_atoms": 0.189, "formation_energy_eV_per_atom": -0.831, "structure_is_from": "our own calculations"}, {"formula": "ZrO2", "space_group": "P2_1/c", "share_of_atoms": 0.167, "formation_energy_eV_per_atom": -3.742, "structure_is_from": "the Materials Project"}, {"formula": "ZrSb", "space_group": "Cmcm", "share_of_atoms": 0.111, "formation_energy_eV_per_atom": -0.814, "structure_is_from": "the Materials Project"}], "energy_above_that_mixture_meV_per_atom": 6}, "structure": {"cell": {"a": 4.353, "c": 20.488}, "sites": [["Sr", "4e", 0, 0, 0.188], ["Zr", "4c", 0, 0.5, 0], ["Sb", "4e", 0, 0, 0.3973], ["O", "2a", 0, 0, 0], ["F", "4d", 0, 0.5, 0.25]], "relaxed_in": "r²SCAN", "before_relaxation": {"source": "a calculated one from the Open Quantum Materials Database", "space_group": "I4/mmm", "cell": {"a": 4.346, "c": 20.204}, "sites": [["Sr", "4e", 0, 0, 0.1864], ["Zr", "4c", 0, 0.5, 0], ["Sb", "4e", 0, 0, 0.3961], ["O", "2a", 0, 0, 0], ["F", "4d", 0, 0.5, 0.25]]}}, "notes_on_the_results": {"notes": ["The states at the Fermi level are averaged over about 0.1 eV. Its bands overlap so little that this average may be what gives it most of them, so they and the Sommerfeld coefficient are only rough.", "Through its 4 F, Sr shares edges with 4 Sr, and corners with 4 Sr (Sr–F–Sr 119°). That count leaves out Zr, Sb and O.", "The formation energy is relative to fcc Sr (ferromagnetic in r²SCAN, unlike the real metal; the moments lower that metal by about 8 meV per Sr atom), ω-Zr (lower in r²SCAN than its usual form), rhombohedral Sb, O₂ molecules and F₂ molecules.", "Only some starts reach its moments, and DFT often gives such a metal moments that the real one lacks, so this one's may not be real.", "In its magnetic order, a distortion strains the crystal by up to 0.4%, which is averaged out in the structure that is given.", "It has no gap, as the valence and conduction bands overlap, by at least 0.12 eV.", "With spin–orbit coupling it has no gap, as the valence and conduction bands overlap by at least 0.12 eV. Without it there is none, as they overlap by at least 0.12 eV. The two overlaps come from different k-points, so a change in them needn't all be the coupling's."]}, "run_times": {"relaxation_and_ground_state": ["The learned potential PET-MAD, first guess at the structure, which DFT may not use (9 atoms): 9 s on 4 vCPUs (AMD EPYC).", "r²SCAN single point, 8 runs (9 atoms): from 8 s (64 k-points, spin-polarised) to 18 s (243 k-points, spin-polarised, light settings) on 4 vCPUs (AMD EPYC), summing to 1.7 min.", "r²SCAN single point, 6 runs (18 atoms, spin-polarised): from 9 s (100 k-points, light settings) to 49 s (288 k-points) on 16 vCPUs (AMD EPYC), summing to 1.8 min.", "r²SCAN relaxation, 3 runs (spin-polarised, 5 steps): from 15 s (9 atoms, 243 k-points) to 24 s (18 atoms, 60 k-points) on 16 vCPUs (AMD EPYC), summing to 58 s.", "r²SCAN single point with band energies, 3 runs (18 atoms, 288 k-points, spin-polarised): from 55 s (bands at 26 k-points) to 76 s (bands at 196 k-points) on 16 vCPUs (AMD EPYC), summing to 3.3 min.", "r²SCAN single point with density of states (18 atoms, 80 k-points, 640-point k-mesh for the density of states, spin-polarised): 60 s on 16 vCPUs (AMD EPYC).", "r²SCAN+SOC single point with density of states (18 atoms, 80 k-points, 640-point k-mesh for the density of states): 3.5 min on 16 vCPUs (AMD EPYC).", "r²SCAN+SOC single point with band energies (18 atoms, 80 k-points, bands at 11 k-points): 69 s on 16 vCPUs (AMD EPYC).", "Together these used 3.3 vCPU-hours."]}}